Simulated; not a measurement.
{"formula": "Ag6Si2O7", "space_group": "P2_1", "property": "Bader charges", "method": {"name": "r²SCAN, with Bader's analysis of the density", "program": "our DFT code", "known_error": "In our tests on over 100 crystals, our DFT code's and VASP's mean charges of an element differed by 0.01 e in the median, and by about 0.3 e at most, in perchlorates, where our DFT code's match a calculation with all the electrons."}, "notes": ["Sites are numbered by element in the order of the structure's list, and are given only where an element's atoms differ by 0.05 e or more.", "A Bader charge is not an oxidation state: in a salt it's usually smaller, and in an alloy it also counts how the atoms share the space.", "Our own script averages the atoms' charges, and gives any maximum of the density on a bond between two like atoms of a non-metal or metalloid to those atoms.", "The remaining notes are on the crystal's structure and ground state.", "r²SCAN puts Cu's and Ag's filled d levels too high, so such a compound's gap is typically 0.8 to 1.5 eV too narrow, and can close."], "caution": "The crystal's structure or ground state is in some doubt; see the notes after the results.", "values": {"mean_charges_e": {"Ag": 0.61, "Si": 3.3, "O": -1.47}, "charges_of_unlike_sites_e": {"Ag1": 0.59, "Ag2": 0.64, "Ag3": 0.61, "Ag4": 0.64, "Ag5": 0.62, "Ag6": 0.62, "Ag7": 0.61, "Ag8": 0.59, "Ag9": 0.61, "Ag10": 0.59, "Ag11": 0.58, "Ag12": 0.6, "O1": -1.47, "O2": -1.42, "O3": -1.4, "O4": -1.68, "O5": -1.41, "O6": -1.46, "O7": -1.68, "O8": -1.44, "O9": -1.47, "O10": -1.41, "O11": -1.44, "O12": -1.4, "O13": -1.4, "O14": -1.43}, "mean_basin_volumes_Å3": {"Ag": 18.2, "Si": 2.8, "O": 13.2}}, "structure": {"cell": {"a": 5.327, "b": 9.839, "c": 15.815, "beta": 90.44}, "sites": [["Ag", "2a", 0.1747, -0.0139, 0.0748], ["Ag", "2a", 0.2729, 0.0109, 0.8037], ["Ag", "2a", 0.2738, 0.0311, 0.2929], ["Ag", "2a", 0.293, 0.24, 0.9835], ["Ag", "2a", 0.2656, 0.2949, 0.6606], ["Ag", "2a", 0.2908, 0.2762, 0.452], ["Ag", "2a", 0.2826, 0.0053, 0.5748], ["Ag", "2a", 0.2933, 0.292, 0.1888], ["Ag", "2a", 0.268, 0.4951, 0.3251], ["Ag", "2a", 0.2737, 0.7963, 0.9165], ["Ag", "2a", 0.2937, 0.8311, 0.4264], ["Ag", "2a", 0.3061, 0.5, 0.8243], ["Si", "2a", 0.2326, 0.7445, 0.6938], ["Si", "2a", 0.2475, 0.5428, 0.0647], ["Si", "2a", 0.2338, 0.5614, 0.5354], ["Si", "2a", 0.2843, 0.7555, 0.1995], ["O", "2a", 0.082, 0.8481, 0.2489], ["O", "2a", 0.1207, 0.4096, 0.5514], ["O", "2a", 0.1441, 0.3871, 0.0773], ["O", "2a", 0.1361, 0.6351, 0.1443], ["O", "2a", 0.139, 0.9029, 0.6857], ["O", "2a", 0.1167, 0.6786, 0.7788], ["O", "2a", 0.1236, 0.6621, 0.6106], ["O", "2a", 0.1331, 0.602, 0.9768], ["O", "2a", 0.137, 0.6204, 0.4453], ["O", "2a", 0.4589, 0.0571, 0.456], ["O", "2a", 0.4466, 0.0445, 0.9329], ["O", "2a", 0.459, 0.2358, 0.3093], ["O", "2a", 0.4415, 0.8457, 0.1297], ["O", "2a", 0.4764, 0.677, 0.2637]], "relaxed_in": "r²SCAN", "starting_structure": "a measured one from the Crystallography Open Database"}, "ground_state": {"method": "r²SCAN", "program": "our DFT code", "energy_above_hull_meV_per_atom": 20, "magnetic_order": "none"}, "notes_on_the_results": {"notes": ["The remaining notes are on the crystal's structure and ground state.", "The crystal's relaxation moved far from the starting structure."]}, "run_times": {"this_property": ["Our DFT code, r²SCAN single point with Bader charges (60 atoms, 48 k-points): 61 s on 16 vCPUs (AMD EPYC)."]}}